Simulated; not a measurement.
{"formula": "C5H6ClN3O2", "space_group": "P-1", "property": "refractive index and optical absorption", "method": {"name": "r²SCAN+rVV10 by independent particles, moved to HSE06's gap, without excitons, local fields, phonons or spin–orbit coupling", "program": "dft", "known_error": "In our tests on three crystals of molecules or rare-gas atoms the refractive index was 6 to 9% too high, partly because their relaxed cells are denser than the measured ones."}, "notes": ["Local fields, which are strong in a molecule or a molecular ion, would lower the index most along its bonds, and can halve the birefringence, though they hardly changed a carbonate's.", "The onsets rest on HSE06's gap, which is too narrow in such crystals, and leave out excitons, which lower a real edge and so take back much of that error, or reverse it. In our two tests, that gap lay 0.3 and 0.4 eV above the measured edge of absorption.", "Coordinates of k are in the reciprocal axes of the conventional cell.", "The remaining notes are on the crystal's structure and ground state.", "In a crystal of molecules, the gap in r²SCAN+rVV10 was typically 35 to 45% narrower than by G₀W₀ in our tests."], "structure": {"cell": {"a": 6.64, "b": 6.938, "c": 8.413, "alpha": 66.74, "beta": 81.18, "gamma": 70.45}, "sites": [["C", "2i", 0.2337, 0.2567, 0.1894], ["C", "2i", 0.239, 0.7311, 0.09], ["C", "2i", 0.2449, 0.5702, 0.2695], ["C", "2i", 0.2492, 0.2565, 0.4841], ["C", "2i", 0.2612, 0.4128, 0.5432], ["H", "2i", 0.0835, 0.7813, 0.0331], ["H", "2i", 0.1036, 0.1836, 0.2267], ["H", "2i", 0.21, 0.3813, 0.0597], ["H", "2i", 0.2683, 0.8756, 0.0909], ["H", "2i", 0.3603, 0.6635, 0.0069], ["H", "2i", 0.385, 0.1287, 0.192], ["O", "2i", 0.2672, 0.5442, 0.7507], ["O", "2i", 0.2968, 0.1975, 0.8279], ["N", "2i", 0.2382, 0.3591, 0.3093], ["N", "2i", 0.2571, 0.6055, 0.4094], ["N", "2i", 0.2759, 0.3839, 0.7161], ["Cl", "2i", 0.2431, 0.9957, 0.5814]], "relaxed_in": "r²SCAN+rVV10", "starting_structure": "a measured one from the Crystallography Open Database"}, "values": {"refractive_index_at_long_wavelengths": 1.82, "electronic_permittivity": 3.31, "refractive_index_at_589_nm": 1.9, "refractive_index_at_589_nm_by_polarisation": {"nearly perpendicular to the bc plane": 1.53, "at 46° from b": 1.96, "at 23° from c": 2.15}, "birefringence_at_long_wavelengths": 0.481, "birefringence_at_589_nm": 0.622, "abbe_number": 11, "onset_of_direct_absorption_at_1_per_μm_eV": 3.24, "onset_above_band_gap_eV": 0.06, "onset_of_direct_absorption_at_10_per_μm_eV": 3.41, "direct_absorption_at_589_nm_per_μm": 0, "efficiency_of_an_ideal_solar_cell_0.5_μm_thick_by_direct_absorption_percent": 2.6}, "ground_state": {"method": "r²SCAN+rVV10", "program": "dft", "energy_above_hull_meV_per_atom": 444, "magnetic_order": "none"}, "notes_on_the_results": {"notes": ["Every transition is moved up by 0.79 eV, which makes the least direct gap 3.19 eV, as in HSE06. That is also its band gap.", "The transition across r²SCAN+rVV10's least direct gap, at the zone-boundary point k = (0.5, 0.5, 0), is forbidden or nearly so: its Kane energy 2|p|²/m is under 0.01 eV. The first transition at that point whose mean Kane energy is 1 eV or more lies 2.03 eV higher.", "Some polarisation reaches 1 per μm at 3.22 eV, and at 3.52 eV all of them do, a spread of 0.30 eV.", "Up to 10 eV, the mean ε₂, smoothed, has 5 peaks, of which the lowest in energy and the most prominent are 4.6 at 3.6 eV, 2.4 at 5.3 eV, 2.2 at 6.1 eV and 1.9 at 7.5 eV.", "Sunlight (AM1.5G) offers 1.1 mA/cm² above the band gap of 3.19 eV, of which a film 500 nm thick on a mirror, with no reflection at its front, absorbs 1.0. With only the radiative loss of a perfect absorber with that gap, a film's efficiency would be 2.6%.", "The remaining notes are on the crystal's structure and ground state.", "Its volume ends 6% smaller than in the measured structure from which it began. The calculation leaves out thermal and zero-point expansion."]}, "run_times": {"this_property": ["HSE06 single point (34 atoms, 36 k-points): 2.0 min on 16 vCPUs (AMD EPYC).", "r²SCAN+rVV10 single point with independent-particle optics, 2 runs (34 atoms, 60 k-points): 49 s (1 k-point for the optics, 45 empty bands) and 3.5 min (82 empty bands) on 16 vCPUs (AMD EPYC).", "Together these used 1.7 vCPU-hours."]}}